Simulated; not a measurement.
{"formula": "B4CO4", "space_group": "I-4", "property": "electronic permittivity and Born charges", "method": {"name": "HSE06 perturbation theory, with the ions held, on the structure from r²SCAN", "program": "dft", "known_error": "In our tests of HSE06 on 19 crystals without moments, the electronic permittivity was typically 2% from the measured one, and at worst 35% too low."}, "notes": ["The indices and the reflectance, at normal incidence, hold well below the gap and above the vibrations, and the polarisability is by Clausius and Mossotti's relation. A single permittivity is a mean over directions, and the single index and the reflectance follow from the mean electronic permittivity. The principal indices are listed lowest first, and the birefringence is their spread.", "Tensors have x along a and y in the plane of a and b, and a Born tensor is that of the atom at its site's listed position, with a row for each direction of the field.", "The structure's stability wasn't tested in HSE06.", "The remaining notes are on the crystal's structure and ground state.", "The gap in r²SCAN is typically 20 to 30% too narrow, by our tests."], "structure": {"cell": {"a": 5.7, "c": 3.69}, "sites": [["B", "8g", 0.1027, 0.1958, 0.2498], ["C", "2a", 0, 0, 0], ["O", "8g", 0.1113, 0.7163, 0.4609]], "relaxed_in": "r²SCAN", "starting_structure": "a calculated one from the Open Quantum Materials Database"}, "values": {"electronic_permittivity": 3.58, "refractive_index": 1.89, "principal_refractive_indices": [1.888, 1.888, 1.899], "birefringence": 0.011, "reflectance_below_the_gap": 0.095, "electronic_polarisability_Å3_per_formula_unit": 6.61, "electronic_permittivity_tensor": [[3.56, 0, 0], [0, 3.56, 0], [0, 0, 3.61]], "born_charges_e": [{"site": "B", "mean": 2.24, "tensor": [[2.46, 0.22, -0.11], [0.22, 2.0, -0.09], [0.19, -0.13, 2.27]]}, {"site": "C", "mean": -1.61, "tensor": [[-1.58, 0.17, 0], [-0.17, -1.58, 0], [0, 0, -1.67]]}, {"site": "O", "mean": -1.84, "tensor": [[-2.03, 0.43, -0.27], [0.51, -1.64, -0.39], [-0.09, -0.42, -1.85]]}]}, "ground_state": {"method": "r²SCAN", "program": "dft", "energy_above_hull_meV_per_atom": 77, "magnetic_order": "none"}, "run_times": {"this_property": ["HSE06 single point (9 atoms, 45 k-points): 5 s on 16 vCPUs (Intel Xeon).", "HSE06 DFPT permittivity and Born charges with their ground state (9 atoms, 45 k-points, further k-points of its own for the field's response): 21 s on 16 vCPUs (Intel Xeon).", "Together these used 6.9 vCPU-minutes."]}}